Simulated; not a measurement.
{"formula": "Ag2HgGeS4", "space_group": "Pc", "property": "point defect", "of": {"defect": "N on S's site", "site": ["S", "2a", 0.6081, 0.1179, 0.9922]}, "method": {"name": "r²SCAN supercell at one k-point, searched from several starting structures in PBEsol, corrected for its size, and set against HSE06's band edges", "program": "VASP 6.6.1, with our DFT code for the band edges and the permittivity, and pydefect 0.10.1 for the correction", "known_error": "Twenty-four acceptors' levels were 0.26 eV from measured ones on average, and mostly too deep; formation energies were 0.5 eV off for Schottky and Frenkel pairs, nearly all in halides, and a like calculation of neutral oxygen vacancies was 0.8 eV off."}, "notes": ["N₂ is taken as no richer than at 1000 K and 1 bar, and all else is at 0 K.", "Only the nearest neighbours are listed, so longer bonds may be left out.", "The remaining notes are on the crystal's structure and ground state.", "r²SCAN puts Cu's and Ag's filled d levels too high, so such a compound's gap is typically 0.6 to 1.1 eV too narrow, and can close."], "structure": {"cell": {"a": 6.661, "b": 6.928, "c": 10.405, "beta": 129.46}, "sites": [["Ag", "2a", 0, 0.1512, 0], ["Ag", "2a", 0.2283, 0.317, 0.7537], ["Hg", "2a", 0.7211, 0.3116, 0.2383], ["Ge", "2a", 0.491, 0.1822, 0.4975], ["S", "2a", 0.1596, 0.1835, 0.5001], ["S", "2a", 0.3676, 0.3322, 0.267], ["S", "2a", 0.6081, 0.1179, 0.9922], ["S", "2a", 0.8278, 0.3295, 0.7285]], "relaxed_in": "r²SCAN", "starting_structure": "a calculated one from the Materials Project"}, "values": {"host_band_gap_eV": 1.54, "stable_charges": [2, -1], "further_charges_may_be_stable": true, "transition_levels": [{"charges": "+2/-1", "above_valence_band_eV": 0.24, "below_conduction_band_eV": 1.29}], "formation_energy_with_fermi_level_at_valence_band_top_eV": {"+3": 3.46, "+2": 3.18, "+1": 3.47, "-1": 3.91}, "formation_energy_with_fermi_level_in_mid_gap_eV": 3.14, "growth_for_these_energies": {"favours_the_defect": "most", "chemical_potentials_from_elements_at_0_K_eV": {"N": -1.03, "S": -0.6}, "in_equilibrium_with": ["elemental Ag", "elemental Ge", "elemental Hg", "N₂ gas at 1000 K and 1 bar"]}, "unpaired_electrons": {"+2": 1, "-1": 0}}, "ground_state": {"method": "r²SCAN", "program": "our DFT code", "energy_above_hull_meV_per_atom": 0, "magnetic_order": "none"}, "notes_on_the_results": {"notes": ["Charges from +3 to −1 were calculated, in a supercell of 48 atoms whose images lie 9.6 Å apart. There, at one mean-value k-point, away from Γ, VASP relaxed 16 defect structures with PBEsol, and then, with r²SCAN, the best at each charge that the defect held. A relaxation stops, often at its first step in the second functional, once it is predicted to gain under 4 meV more in the first or 8 meV in the second, and that gain is counted. One that runs out of steps may have up to 50 meV left. The size correction (after Kumagai and Oba) uses a static permittivity of 12.0 to 13.4 by axis. Of three sites it is on the one that is lowest at a charge of −1, by 0.05 and 0.08 eV in PBEsol. Its other charges were started only there, and on another site its levels may differ. Of the four sites that S has, only three were calculated.", "Aligned by the mean electrostatic potential, HSE06's valence-band top lies 0.44 eV below r²SCAN's, and its conduction-band bottom 0.23 eV above r²SCAN's, whose gap is 0.87 eV with the supercell's settings. These values leave out spin–orbit coupling, which narrows the ground state's gap by 0.02 eV. Unless it is said below, a deep level stays put while those edges move, so its depth changes by that edge's shift.", "The level (+2/−1) is where those two charges cross, but the charge 0 may be stable between them, since the search for a trapped hole found only one that has at most a quarter of its orbital on any one atom, and whose depth this method can't give. Such a carrier can still be a small polaron that one atom shares with its neighbours. By r²SCAN or r²SCAN+rVV10, with the self-interaction taken out, most that we examined had over two thirds of their orbital on seven atoms. Whatever that state's energy, the charges +1 and −1 cross 0.22 eV above the valence-band top and 1.32 eV below the conduction-band bottom, so the acceptor level is at least that deep. The charge of +2 may not be stable at all, since the state at a charge of 0 may lie lower.", "At a charge of −1, it has 1 Ge at 1.81 Å, 1 Hg at 2.17 Å and 2 Ag at 2.23 to 2.26 Å, where S had 1 Ge at 2.23 Å, 1 Hg at 2.54 Å and 2 Ag at 2.56 Å. At a charge of +2, with one unpaired electron and 65% of the atoms' spin on one N and one S, it has 1 S at 1.73 Å, 1 Ge at 1.91 Å and 2 Ag at 2.24 to 2.38 Å, where S had 1 Ge at 2.23 Å, 1 Hg at 2.54 Å and 2 Ag at 2.56 Å (of which 1 Hg is now 4.32 Å away), and lies 1.0 Å off the site, and one S atom has moved 1.0 Å towards the defect's site.", "At a charge of +1 it or the atoms near it can rearrange, but the best such structure that was found misses being stable by 0.05 eV where it comes nearest: it has 1 S at 1.80 Å, 1 Ge at 1.86 Å and 2 Ag at 2.25 to 2.34 Å, where S had 1 Ge at 2.23 Å, 1 Hg at 2.54 Å and 2 Ag at 2.56 Å (of which 1 Hg is now 4.33 Å away), and lies 1.0 Å off the site, and one S atom has moved 0.9 Å towards the defect's site.", "These further numbers aren't settled. A state at a charge of 0 isn't counted, since a carrier might trap itself more deeply. If it is counted, then by r²SCAN's own states, at +3, +2, +1, 0 and −1, the metastable (0/−1) lies 0.22 eV above the valence-band top, and (+2/−1) lies 0.24 eV above the valence-band top. At a charge of 0 the search for a trapped hole found one that is bound by 0.54 eV, but only 24% of it lies on its leading atom. The distortion that traps the hole costs 0.24 eV, so that its light would peak at 0.76 eV."]}, "run_times": {"this_property": ["Our DFT code, HSE06 single point with band energies (16 atoms, 54 k-points, bands at 1 k-point): 2.2 min on 32 vCPUs (AMD EPYC).", "Our DFT code, r²SCAN single point with band energies (16 atoms, 54 k-points, bands at 4 k-points): 20 s on 4 vCPUs (AMD EPYC 9R45).", "Our DFT code, r²SCAN DFPT Γ-point phonons, permittivity and Born charges with their ground state (16 atoms, 72 k-points, 294-point k-mesh for the density and further k-points of its own for the field's response): 9.4 min on 16 vCPUs (Intel Xeon).", "pydefect, finite-size charge corrections, 21 runs: 2 to 3 s each on 4 vCPUs (AMD EPYC), summing to 46 s.", "Its runs, timed or not, include those on the perfect crystal, and any on an element, but not those behind its hull of competing phases."]}}